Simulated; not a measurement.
{"molecule": "WHF3", "what": "How trifluorohydridotungsten ionises, takes up an electron and breaks into ions, in the gas", "formula": "HF3W", "about": "Each species is calculated as one molecule in vacuum, in its lowest form found. Molecules are chosen to fill series, and some have never been made.", "series": ["The ions of MHF3, in the gas", "The ions of WF3X, in the gas", "The ions of WHₙF3, in the gas", "The ions of WH₄₋ₙFₙ, in the gas", "The ions of WHFₙ, in the gas", "Ions by the loss of H from MHF3, in the gas", "Ions by the loss of X from WF3X, in the gas", "Ions by the loss of H from WH₄₋ₙFₙ, in the gas", "Ions by the loss of H from WHFₙ, in the gas", "Ions by the loss of F from MHF3, in the gas", "Ions by the loss of F from WF3X, in the gas", "Ions by the loss of F from WHₙF3, in the gas", "Ions by the loss of F from WH₄₋ₙFₙ, in the gas", "Ions by the loss of F from WHFₙ, in the gas"], "method": {"program": "PySCF 2.15.1, with density fitting. Our own code converges most of its orbitals, by direct minimisation, moves the atoms, and does some of its sums in a faster order.", "structures": "Relaxed in ωB97X-D3(BJ) and def2-TZVP (def2-SVP on C and H past 12 atoms), with core potentials beyond Kr, and with diffuse s and p functions for an anion. Differences of its forces gave the harmonic vibrations. Hirshfeld's charges and spins rest on spherical, spin-restricted Hartree–Fock atoms in their ground configurations, with fractional fillings.", "search": "A neutral's shapes, conformers and spins were searched with the learned potential OrbMol-v2, and then with DFT. Each ion was relaxed in its likely spins, first in def2-SVP, from the neutral's structure, from forms that the potential proposed and, with up to 8 atoms, from stretched and bent ones. It's the lowest form that any start reached, even if its bonds changed. Other isomers weren't searched for, and may lie lower.", "energies": "Differences of single points on those structures, with all electrons and scalar relativity (X2C), in x2c-TZVPPall with diffuse s, p and d functions (on H, x2c-TZVPall with a diffuse s). Each electronic state is the lowest found in ωB97X-D3(BJ), and the other methods start from it. Open shells are unrestricted, and so is a singlet where that was found to lower it. The main method is ωB97M-V, whose VV10 term is added after convergence, and B2GP-PLYP is a double hybrid. Each species has the spin that is lowest in ωB97M-V, unless all three other functionals put another lower. PBE0, and r²SCAN more so, tend to spread a hole or an extra electron too widely, which makes such ions too stable. An anion counts only if it holds its electron, in ωB97M-V and at its own structure, since the energy of one that doesn't depends on the basis.", "CCSD(T)": "On BHandHLYP's determinant of the same state, in x2c-QZVPPall with diffuse s to f functions (on H, x2c-TZVPPall with diffuse s and p). The empty orbitals are cut to the natural ones with fillings over about 10⁻⁴, and MP2 adds the rest. The valence is correlated, with the outer core of groups 1 to 12 and the filled d shell of groups 13 and 14. It isn't extrapolated to a complete basis.", "shared_terms": "Every method's value includes the same spin–orbit shift, from two-component X2C with Boettger's screening, in a split-valence basis, with 30% exact and 70% non-collinear Slater exchange, whose spin part is scaled where a transition metal's spin would otherwise change. In tests that scaling itself lowered a state by up to 0.14 eV (2% of an ionisation energy), and which states had it isn't recorded. The shift can also miss much of a degenerate level's lowering, which matters most in small radicals of heavy metals. Adiabatic values and thresholds are for 0 K, with the same unscaled zero-point energies. Vertical ones have none. An affinity is positive where the anion lies below the neutral.", "neutrals_whose_search_was_refined_in_PBE0-D3(BJ)_in_dft": ["WHF3", "WF3"]}, "checks_against_measurements": ["On 24 measured vertical ionisation energies of transition metals' compounds (d⁰ and d¹⁰ halides and oxides, metallocenes and two carbonyls), ωB97M-V is off by a mean of 0.22 eV (2.3%), which passes the limit of 5% that was set beforehand, as do its trends. It had no case like this one, so this counts as unchecked.", "On 23 measured adiabatic ionisation energies of transition metals' compounds (small oxides, carbonyls, Cp compounds and three monofluorides), ωB97M-V is off by a mean of 0.22 eV (2.9%), which passes the limit of 5% that was set beforehand, as do its trends. It had no case like this one, so this counts as unchecked.", "On 36 measured adiabatic electron affinities of transition metals' compounds (mostly oxides and carbonyls, with only two halides), ωB97M-V is off by a mean of 0.20 eV (9.8%), which passes the limit of 12% that was set beforehand, as do its trends. It had no case like this one, so this counts as unchecked.", "On 14 measured vertical detachment energies (two thirds of them of metal halides' closed-shell anions), ωB97M-V is off by a mean of 0.13 eV (2.7%), but that is too few to judge. It gave no value for 1 more. Its mean signed error is -2.0%, and its largest is 0.22 eV. Its differences between related molecules are 17% off, and 5 of the 5 that are clearly not zero have the right sign. The other methods' mean errors are PBE0-D3(BJ) 11.1% on 14, r²SCAN-D4 15.0% on 14, B2GP-PLYP-D3(BJ) 5.4% on 14, CCSD(T) 1.2% on 14.", "On 16 measured thresholds of dissociative ionisation (of halomethanes, three hydrides and three carbonyls), ωB97M-V is off by a mean of 0.25 eV (2.1%), which passes the limit of 3% that was set beforehand, as do its trends. It had no case like this one, so this counts as unchecked.", "Vertical affinities and the other thresholds have no check of their own."], "check_of_the_search": "120 of these molecules, of up to 25 atoms, were drawn at random and calculated again from other starts, with twice the search. Of 63 main-group ones, 59 kept their ionisation energies and adiabatic affinity within 0.05 eV (about 0.5% of an ionisation energy), and in 1 a value changed by over 0.2 eV or only one search found the ion. Of 57 with a transition metal, 54 kept their ionisation energies and adiabatic affinity within 0.05 eV (about 0.5% of an ionisation energy), and in none a value changed by over 0.2 eV or only one search found the ion.", "check_in_a_second_code": "Psi4 1.11 repeated ωB97M-V's single points for 56 small molecules drawn at random, from its own first guess and with no search for the electronic state. Of 99 adiabatic ionisation energies and affinities, 88 agree within 0.02 eV (about 0.2% of an ionisation energy, or 1% of an affinity), and 9 differ by over 0.1 eV. In 8 of those Psi4's total energies are the higher, as they would be if it stopped in a higher state. The median difference is 0.3 meV. ", "doubts": ["Some of these results are doubtful; see the notes after them."], "ionisation": {"vertical_ionisation_energy": {"eV": {"ωB97M-V": 9.1, "PBE0-D3(BJ)": 9.08, "r²SCAN-D4": 8.89, "B2GP-PLYP-D3(BJ)": 9.0, "CCSD(T)": 9.04}, "agreement": "They agree on its sign, and span 0.21 eV (2% of ωB97M-V's).", "of_which_eV": {"spin–orbit": -0.1}}, "adiabatic_ionisation_energy": {"eV": {"ωB97M-V": 8.66, "PBE0-D3(BJ)": 8.61, "r²SCAN-D4": 8.45, "B2GP-PLYP-D3(BJ)": 8.59, "CCSD(T)": 8.66}, "agreement": "They agree on its sign, and span 0.21 eV (2% of ωB97M-V's).", "of_which_eV": {"zero-point": 0.05, "spin–orbit": -0.03}}, "the_ion's_relaxation_from_the_neutral's_structure_in_ωB97M-V_eV": -0.56, "the_orbital_that_is_emptied_in_ωB97M-V": {"percent_on": {"W 5d": 80, "F 2p": 17}, "rms_radius_Å": 1.3, "without_that_electron_it_is_a": "doublet"}}, "attachment": {"vertical_electron_affinity": {"eV": {"ωB97M-V": 0.19, "PBE0-D3(BJ)": 0.31, "r²SCAN-D4": 0.3, "B2GP-PLYP-D3(BJ)": 0.2, "CCSD(T)": 0.2}, "agreement": "They agree on its sign, and span 0.12 eV (63% of ωB97M-V's).", "of_which_eV": {"spin–orbit": 0.12}}, "adiabatic_electron_affinity": {"eV": {"ωB97M-V": 1.48, "PBE0-D3(BJ)": 1.27, "r²SCAN-D4": 1.29, "B2GP-PLYP-D3(BJ)": 1.44, "CCSD(T)": 1.55}, "agreement": "They agree on its sign, and span 0.28 eV (19% of ωB97M-V's).", "of_which_eV": {"zero-point": 0.01, "spin–orbit": 0.07}}, "anion's_vertical_detachment_energy": {"eV": {"ωB97M-V": 2.57, "PBE0-D3(BJ)": 2.38, "r²SCAN-D4": 2.31, "B2GP-PLYP-D3(BJ)": 2.51, "CCSD(T)": 2.56}, "agreement": "They agree on its sign, and span 0.26 eV (10% of ωB97M-V's).", "of_which_eV": {"spin–orbit": 0.06}}, "the_ion's_relaxation_from_the_neutral's_structure_in_ωB97M-V_eV": -1.32, "the_extra_electron's_orbital_in_the_relaxed_anion_in_ωB97M-V": {"percent_on": {"W 5d": 70, "W 6s": 29}, "rms_radius_Å": 1.5, "without_that_electron_it_is_a": "triplet"}}, "breaking": {"a_threshold_is": "The least energy that an electron has to bring, for two parts at rest in their lowest forms. An ion can appear later than that, since no barrier or rate of breaking is calculated, and attachment happens only at the molecule's resonances, which aren't calculated either. A negative threshold means that the step gives out energy. To break a bond into neutrals or an ion pair, an electron usually has to excite the molecule first, which can take several eV more than the energy given. Only the breaks that are listed were calculated, and another, such as one within a ligand or the loss of H2 or HX, may need less.", "breaks": [{"parts": [{"species": "WF3", "name": "tungsten trifluoride", "spins": {"WF3": "quartet", "WF3⁺": "singlet", "WF3⁻": "triplet"}, "in_ωB97M-V_eV": {"adiabatic ionisation energy": 8.37, "adiabatic electron affinity": 1.26}}, {"species": "H", "name": "hydrogen atom", "spins": {"H": "doublet", "H⁺": "singlet", "H⁻": "singlet"}, "in_ωB97M-V_eV": {"adiabatic ionisation energy": 13.45, "adiabatic electron affinity": 0.76}}], "thresholds": [{"bond dissociation energy at 0 K": "WHF3 → WF3 + H", "eV": {"ωB97M-V": 2.9, "PBE0-D3(BJ)": 2.75, "r²SCAN-D4": 2.86, "B2GP-PLYP-D3(BJ)": 2.8, "CCSD(T)": 2.83}, "agreement": "They agree on its sign, and span 0.15 eV (5% of ωB97M-V's).", "of_which_eV": {"zero-point": -0.18, "spin–orbit": 0.02}}, {"dissociative ionisation": "e⁻ + WHF3 → WF3⁺ + H + 2 e⁻", "eV": {"ωB97M-V": 11.28, "PBE0-D3(BJ)": 11.27, "r²SCAN-D4": 11.13, "B2GP-PLYP-D3(BJ)": 11.23, "CCSD(T)": 11.34}, "agreement": "They agree on its sign, and span 0.21 eV (2% of ωB97M-V's).", "of_which_eV": {"zero-point": -0.17, "spin–orbit": -0.29}, "dissociation_energy_of_WHF3⁺_into_these_in_ωB97M-V_eV": 2.61}, {"dissociative ionisation": "e⁻ + WHF3 → WF3 + H⁺ + 2 e⁻", "eV": {"ωB97M-V": 16.35, "PBE0-D3(BJ)": 16.39, "r²SCAN-D4": 16.46, "B2GP-PLYP-D3(BJ)": 16.38, "CCSD(T)": 16.43}, "agreement": "They agree on its sign, and span 0.11 eV (1% of ωB97M-V's).", "of_which_eV": {"zero-point": -0.18, "spin–orbit": 0.02}, "dissociation_energy_of_WHF3⁺_into_these_in_ωB97M-V_eV": 7.69}, {"dissociative attachment": "e⁻ + WHF3 → WF3⁻ + H", "eV": {"ωB97M-V": 1.65, "PBE0-D3(BJ)": 1.66, "r²SCAN-D4": 1.75, "B2GP-PLYP-D3(BJ)": 1.55, "CCSD(T)": 1.52}, "agreement": "They agree on its sign, and span 0.23 eV (14% of ωB97M-V's).", "of_which_eV": {"zero-point": -0.19, "spin–orbit": 0.02}, "dissociation_energy_of_WHF3⁻_into_these_in_ωB97M-V_eV": 3.13}, {"dissociative attachment": "e⁻ + WHF3 → WF3 + H⁻", "eV": {"ωB97M-V": 2.14, "PBE0-D3(BJ)": 2.16, "r²SCAN-D4": 2.18, "B2GP-PLYP-D3(BJ)": 2.3, "CCSD(T)": 2.11}, "agreement": "They agree on its sign, and span 0.19 eV (9% of ωB97M-V's).", "of_which_eV": {"zero-point": -0.18, "spin–orbit": 0.02}, "dissociation_energy_of_WHF3⁻_into_these_in_ωB97M-V_eV": 3.62}, {"ion pair": "e⁻ + WHF3 → WF3⁺ + H⁻ + e⁻", "eV": {"ωB97M-V": 10.51, "PBE0-D3(BJ)": 10.68, "r²SCAN-D4": 10.45, "B2GP-PLYP-D3(BJ)": 10.72, "CCSD(T)": 10.62}, "agreement": "They agree on its sign, and span 0.27 eV (3% of ωB97M-V's).", "of_which_eV": {"zero-point": -0.17, "spin–orbit": -0.29}}]}, {"parts": [{"species": "WHF2", "name": "difluorohydridotungsten", "spins": {"WHF2": "quartet", "WHF2⁺": "triplet", "WHF2⁻": "triplet"}, "in_ωB97M-V_eV": {"adiabatic ionisation energy": 8.21, "adiabatic electron affinity": 1.19}}, {"species": "F", "name": "fluorine atom", "spins": {"F": "doublet", "F⁺": "triplet", "F⁻": "singlet"}, "in_ωB97M-V_eV": {"adiabatic ionisation energy": 17.43, "adiabatic electron affinity": 3.34}}], "thresholds": [{"bond dissociation energy at 0 K": "WHF3 → WHF2 + F", "eV": {"ωB97M-V": 5.6, "PBE0-D3(BJ)": 5.45, "r²SCAN-D4": 5.67, "B2GP-PLYP-D3(BJ)": 5.59, "CCSD(T)": 5.53}, "agreement": "They agree on its sign, and span 0.22 eV (4% of ωB97M-V's).", "of_which_eV": {"zero-point": -0.06, "spin–orbit": 0.03}}, {"dissociative ionisation": "e⁻ + WHF3 → WHF2⁺ + F + 2 e⁻", "eV": {"ωB97M-V": 13.81, "PBE0-D3(BJ)": 13.68, "r²SCAN-D4": 13.79, "B2GP-PLYP-D3(BJ)": 13.73, "CCSD(T)": 13.71}, "agreement": "They agree on its sign, and span 0.13 eV (1% of ωB97M-V's).", "of_which_eV": {"zero-point": -0.03, "spin–orbit": 0.0}, "dissociation_energy_of_WHF3⁺_into_these_in_ωB97M-V_eV": 5.14}, {"dissociative ionisation": "e⁻ + WHF3 → WHF2 + F⁺ + 2 e⁻", "eV": {"ωB97M-V": 23.03, "PBE0-D3(BJ)": 22.88, "r²SCAN-D4": 23.19, "B2GP-PLYP-D3(BJ)": 22.96, "CCSD(T)": 22.85}, "agreement": "They agree on its sign, and span 0.34 eV (1% of ωB97M-V's).", "of_which_eV": {"zero-point": -0.06, "spin–orbit": 0.03}, "dissociation_energy_of_WHF3⁺_into_these_in_ωB97M-V_eV": 14.37}, {"dissociative attachment": "e⁻ + WHF3 → WHF2⁻ + F", "eV": {"ωB97M-V": 4.41, "PBE0-D3(BJ)": 4.44, "r²SCAN-D4": 4.63, "B2GP-PLYP-D3(BJ)": 4.42, "CCSD(T)": 4.3}, "agreement": "They agree on its sign, and span 0.33 eV (7% of ωB97M-V's).", "of_which_eV": {"zero-point": -0.09, "spin–orbit": -0.16}, "dissociation_energy_of_WHF3⁻_into_these_in_ωB97M-V_eV": 5.89}, {"dissociative attachment": "e⁻ + WHF3 → WHF2 + F⁻", "eV": {"ωB97M-V": 2.27, "PBE0-D3(BJ)": 2.23, "r²SCAN-D4": 2.38, "B2GP-PLYP-D3(BJ)": 2.23, "CCSD(T)": 2.18}, "agreement": "They agree on its sign, and span 0.20 eV (9% of ωB97M-V's).", "of_which_eV": {"zero-point": -0.06, "spin–orbit": 0.03}, "dissociation_energy_of_WHF3⁻_into_these_in_ωB97M-V_eV": 3.75}, {"ion pair": "e⁻ + WHF3 → WHF2⁺ + F⁻ + e⁻", "eV": {"ωB97M-V": 10.47, "PBE0-D3(BJ)": 10.46, "r²SCAN-D4": 10.5, "B2GP-PLYP-D3(BJ)": 10.38, "CCSD(T)": 10.37}, "agreement": "They agree on its sign, and span 0.13 eV (1% of ωB97M-V's).", "of_which_eV": {"zero-point": -0.03, "spin–orbit": 0.0}}]}], "notes": ["In ωB97M-V the lowest dissociative ionisation here is e⁻ + WHF3 → WF3⁺ + H + 2 e⁻, at 11.28 eV. It's the lowest in the other methods too.", "In ωB97M-V the lowest dissociative attachment here is e⁻ + WHF3 → WF3⁻ + H, at 1.65 eV. It's the lowest in the other methods too."]}, "structures": [{"species": "WHF3", "spin": "triplet", "⟨S²⟩_in_ωB97M-V": 2.01, "spins_relaxed": ["singlet", "triplet"], "electronic_energies_of_other_low_spins_over_this_one_eV": {"singlet": {"ωB97M-V": 0.37, "PBE0-D3(BJ)": 0.39, "r²SCAN-D4": 0.37, "B2GP-PLYP-D3(BJ)": 0.39, "note": "This is a mixture of spins (⟨S²⟩ is 0.99 in ωB97M-V), so the pure singlet's gap may differ much. It's probably about twice as large."}}, "in_ωB97X-D3(BJ)": {"parts": [{"part": "W", "count": 1, "Hirshfeld_charge_e": 0.72, "Hirshfeld_spin": 1.69}, {"part": "H", "count": 1, "distances_Å": {"W–H": 1.671}, "Hirshfeld_charge_e": -0.07, "Hirshfeld_spin": 0.03}, {"part": "F", "count": 3, "distances_Å": {"W–F": 1.868}, "Hirshfeld_charge_e": -0.21, "Hirshfeld_spin": 0.09}], "angles_degrees": {"F–W–F": [118], "F–W–H": [98, 99]}, "zero_point_energy_eV": 0.331, "harmonic_wavenumbers_cm⁻¹": "141 143 159 346 354 683 683 701 2124", "atoms_Å": "W 0.000 0.000 0.000; H -0.229 -1.177 -1.163; F -1.776 0.541 0.204; F 0.744 -1.075 1.334; F 1.144 1.119 -0.964"}}, {"species": "WHF3⁺", "spin": "doublet", "⟨S²⟩_in_ωB97M-V": 0.75, "starts_relaxed": {"by the learned potential": 26, "by DFT": 9}, "in_ωB97X-D3(BJ)": {"parts": [{"part": "W", "count": 1, "Hirshfeld_charge_e": 1.17, "Hirshfeld_spin": 0.84}, {"part": "H", "count": 1, "distances_Å": {"W–H": 1.666}, "Hirshfeld_charge_e": 0.03, "Hirshfeld_spin": 0.01}, {"part": "F", "count": 1, "distances_Å": {"W–F": 1.804}, "Hirshfeld_charge_e": -0.08, "Hirshfeld_spin": 0.1}, {"part": "F", "count": 2, "distances_Å": {"W–F": 1.783}, "Hirshfeld_charge_e": -0.06, "Hirshfeld_spin": 0.02}], "angles_degrees": {"F–W–F": [109, 134], "F–W–H": [98, 104]}, "zero_point_energy_eV": 0.378, "harmonic_wavenumbers_cm⁻¹": "88 150 184 387 685 793 796 819 2192", "atoms_Å": "W 0.000 0.000 0.000; H -1.037 -0.827 -1.007; F -1.084 1.132 0.894; F 0.431 -1.354 1.077; F 0.882 0.909 -1.254"}}, {"species": "WHF3⁻", "spin": "doublet", "⟨S²⟩_in_ωB97M-V": 0.75, "spins_relaxed": ["doublet", "quartet"], "electronic_energies_of_other_low_spins_over_this_one_eV": {"quartet": {"ωB97M-V": 0.15, "PBE0-D3(BJ)": -0.02, "r²SCAN-D4": 0.06, "B2GP-PLYP-D3(BJ)": 0.16}}, "starts_relaxed": {"by the learned potential": 44, "by DFT": 19}, "in_ωB97X-D3(BJ)": {"parts": [{"part": "W", "count": 1, "Hirshfeld_charge_e": 0.08, "Hirshfeld_spin": 0.92}, {"part": "H", "count": 1, "distances_Å": {"W–H": 1.783}, "Hirshfeld_charge_e": -0.22, "Hirshfeld_spin": 0.02}, {"part": "F", "count": 2, "distances_Å": {"W–F": 1.865}, "Hirshfeld_charge_e": -0.25, "Hirshfeld_spin": 0.0}, {"part": "F", "count": 1, "distances_Å": {"W–F": 1.982}, "Hirshfeld_charge_e": -0.36, "Hirshfeld_spin": 0.06}], "angles_degrees": {"F–W–F": [91, 177], "F–W–H": [89, 180]}, "zero_point_energy_eV": 0.316, "harmonic_wavenumbers_cm⁻¹": "121 152 190 394 515 627 661 669 1771", "atoms_Å": "W 0.000 0.000 0.000; H 1.730 -0.319 -0.291; F -0.269 -1.841 0.127; F 0.359 1.824 -0.141; F -1.923 0.354 0.325"}}], "notes_on_the_results": {"doubts": ["The methods disagree on the spin of WHF3⁻: the quartet is lower in PBE0-D3(BJ), by up to 0.02 eV. The relaxed WHF3⁻ is taken as the doublet in every method.", "The doublet of WF3 lies too close to its quartet to be sure of its spin.", "The methods disagree on the spin of WF3⁺: the triplet is lower in PBE0-D3(BJ) and B2GP-PLYP-D3(BJ), by up to 0.09 eV. The relaxed WF3⁺ is taken as the singlet in every method.", "In ωB97M-V, WF3⁺ is a mixture of spins (⟨S²⟩ is 0.47, against 0.00 for a pure singlet), and no energy is corrected for that.", "The doublet of WHF2 lies too close to its quartet to be sure of its spin.", "The singlet of WHF2⁻ lies too close to its triplet to be sure of its spin."]}, "run_times": ["ωB97X-D3(BJ) relaxations of a neutral species, with its vibrations, and its single points in four functionals and with spin–orbit coupling, and its ions at that structure, its Hartree–Fock orbitals and its dipole in small fields, in PySCF, 5 runs (1 to 5 atoms): 6 to 957 s each on 4 vCPUs (AMD EPYC, Intel Xeon).", "CCSD(T) in a quadruple-zeta basis, in PySCF, 12 runs (4 to 5 atoms): 220 to 561 s each on 16 vCPUs (AMD EPYC, Intel Xeon).", "search over the ions' shapes, conformers and spins, with the learned potential OrbMol-v2, 3 runs (4 to 5 atoms): 17 to 39 s each on 4 vCPUs (AMD EPYC).", "ωB97X-D3(BJ) relaxations of a cation, with its vibrations, and its single points in four functionals and with spin–orbit coupling, in PySCF, 5 runs (1 to 5 atoms): 4 to 756 s each on 4 vCPUs (AMD EPYC).", "ωB97X-D3(BJ) relaxations of an anion, with its vibrations, and its single points in four functionals and with spin–orbit coupling, in PySCF, 5 runs (1 to 5 atoms): 4 to 1,227 s each on 4 vCPUs (AMD EPYC).", "CCSD(T) in a quadruple-zeta basis, in PySCF, 6 runs (1 atoms): 4 to 8 s each on 4 vCPUs (AMD EPYC).", "search over shapes, conformers and spins, with the learned potential OrbMol-v2 (4 atoms): 14 s on 4 vCPUs (AMD EPYC).", "CCSD(T) in a quadruple-zeta basis, in PySCF, 6 runs (4 atoms): 195 to 387 s each on 8 vCPUs (AMD EPYC)."]}